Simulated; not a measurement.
{"formula": "CaMg2Bi2", "space_group": "P-3m1", "property": "an insulator's quasiparticle gap, as photoemission measures it", "method": {"name": "a repeat of G₀W₀, starting from the crystal as relaxed in r²SCAN+rVV10", "program": "VASP 6.6.1", "settings": {"start": "r²SCAN"}, "as_run": ["G₀W₀ was repeated only on a coarser k-mesh and with the smaller bases, with no estimate of the repeat's own error. The corrections for finer meshes and for the largest basis are our DFT code's in both results, and are unchecked."], "by_quantity": ["band gap, least direct gap: G₀W₀ from r²SCAN"], "the_first_calculation_in_general": "One step of many-body perturbation theory corrects a starting functional's band edges for screened exchange and correlation. Excitons, phonons and spin–orbit coupling, which usually lower absorption edges, are left out. Started from r²SCAN it averaged 0.1 eV above 24 simple solids' measured gaps, and started from HSE06 0.3, scattering by 0.2. From r²SCAN, shallow filled d levels left gaps too narrow, by 1.4 eV in CuCl and 0.5 in ZnO, probably partly because our basis is incomplete. Our DFT code calculates the quasiparticle levels. Our own scripts extrapolate them in plane waves and k-points, interpolate the corrections onto the crystal's denser bands, and for heavy atoms may estimate spin–orbit coupling from its effect in r²SCAN."}, "notes": ["VASP repeated G₀W₀ from r²SCAN on the ground state's structure, with its own PAW files, on 4 k-points. VASP also repeated the runs that extrapolate the basis, up to a cutoff of 165 eV in the screening, on a coarse mesh. The corrections for finer meshes and higher cutoffs are our DFT code's."], "caution": "Some of these results are doubtful; see the notes after them.", "structure": {"cell": {"a": 4.735, "c": 7.652}, "sites": [["Ca", "1a", 0, 0, 0], ["Mg", "2d", "1/3", "2/3", 0.3715], ["Bi", "2d", "1/3", "2/3", 0.7591]], "relaxed_in": "r²SCAN+rVV10", "starting_structure": "a measured one from the Crystallography Open Database"}, "values": {"band_gap_by_G₀W₀_from_r²SCAN_in_eV": 1.52, "least_direct_gap_by_G₀W₀_from_r²SCAN_in_eV": 1.52, "excess_of_the_least_direct_gap_over_the_band_gap_by_G₀W₀_from_r²SCAN_in_eV": 0}, "notes_on_the_results": {"notes": ["Band gap by G₀W₀: 1.52 eV with VASP's runs in place of those of our DFT code, against 1.48 from our DFT code alone.", "G₀W₀ was repeated only on a coarser k-mesh and with the smaller bases, with no estimate of the repeat's own error. The corrections for finer meshes and for the largest basis are our DFT code's in both results, and are unchecked."]}, "run_times": {"this_calculation": ["VASP, G₀W₀@r²SCAN quasiparticle energies with their ground state, 3 runs (5 atoms, 4 k-points): from 70 s (368 bands, 100 eV screening cutoff) to 2.0 min (400 bands, 105 eV screening cutoff) on 16 vCPUs (AMD EPYC), summing to 4.5 min."]}}